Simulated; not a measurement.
{"formula": "Ba2Mg2As2O", "space_group": "P6_3/mmc", "property": "effective masses", "method": {"name": "r²SCAN+rVV10 without spin–orbit coupling or phonons, as the bare bands' conductivity masses, averaged over each edge's carriers at 300 K", "program": "The DFT code and BoltzTraP2 26.3.1", "known_error": "In our tests against HSE06 with spin–orbit coupling, r²SCAN's mean masses were 8% off for the electrons of 12 semiconductors and 13% off for the holes of nine, which were mostly too light."}, "notes": ["A carrier's mass is the harmonic mean over directions.", "The distance to the next band is the least at one k-point, among the states within 0.1 eV of the edge.", "The remaining notes are on the crystal's structure and ground state.", "The gap in r²SCAN+rVV10 is typically 20 to 30% too narrow, by our tests."], "values": {"electron_mass_mₑ": 0.37, "electron_masses_by_direction_mₑ": {"in the ab plane": 0.29, "along c": 0.73}, "electron_density_of_states_mass_mₑ": 0.96, "effective_density_of_conduction_states_at_300_K_per_cm3": 2.4e+19, "conduction_bottom_at": "M", "distance_to_the_next_conduction_band_eV": 0.08, "hole_mass_mₑ": 0.9, "hole_masses_by_direction_mₑ": {"in the ab plane": 1.2, "along c": 0.58}, "hole_density_of_states_mass_mₑ": 1.5, "effective_density_of_valence_states_at_300_K_per_cm3": 4.4e+19, "valence_top_at": "Γ", "distance_to_the_next_valence_band_eV": 0.0}, "structure": {"cell": {"a": 4.533, "c": 19.442}, "sites": [["Ba", "2a", 0, 0, 0], ["Ba", "2b", 0, 0, 0.25], ["Mg", "4f", "1/3", "2/3", 0.1472], ["As", "4f", "1/3", "2/3", 0.6104], ["O", "2c", "1/3", "2/3", 0.25]], "relaxed_in": "r²SCAN+rVV10", "starting_structure": "a calculated one from the Open Quantum Materials Database"}, "ground_state": {"method": "r²SCAN+rVV10", "program": "dft", "energy_above_hull_meV_per_atom": 67, "magnetic_order": "none"}, "run_times": {"this_property": ["r²SCAN+rVV10 single point with band energies (14 atoms, 50 k-points, bands at 24 k-points): 16 s on 4 vCPUs (AMD EPYC).", "r²SCAN+rVV10 single point with band energies, 5 runs (14 atoms, 50 k-points): from 12 s (bands at 92 k-points) to 25 s (bands at 320 k-points) on 16 vCPUs (AMD EPYC), summing to 87 s.", "BoltzTraP2, band interpolation and Boltzmann transport (14 atoms, 9 bands, 256 irreducible k-points): 35 s on 4 vCPUs (AMD EPYC).", "Together these used 27 vCPU-minutes."]}}